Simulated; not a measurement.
{"series": "Guests as interstitials at the coincidence interface of NiAl(110) with bcc Ta(110)", "what_changes": "the guest", "about": "These values are gathered from the members' own records, and the series may have further members that aren't given here. A pair of members is compared in the methods that have both. The methods disagree on it if two put it in opposite orders, each by more than any stated margin, and it's otherwise too close to tell if one is within that margin. Signs are counted likewise. A percentage is null where the mean size is within the margin. Agreement between methods doesn't show that they're right.", "quantities": [{"quantity": "segregation energy, in eV: the guest's lowest form at the interface less its lowest in the bulk, so negative where it's bound", "methods_and_checks": ["r²SCAN relaxations, from a learned potential's search, with the other methods as single points on those structures, scaled to their own lattices. They're at 0 K, with one guest in a small periodic cell. A guest is kept to its named sort of site, in the bulk too, though it may prefer another. In our tests on 6 cases at interfaces, twice the area moved the lowest segregation energy by 0.04 eV on average (8% of the mean size, and at most 0.11 eV), and the change in the work of separation by 0.07 eV on average (8% of the mean size, and at most 0.18 eV). Harder searches on other potentials found a form over 0.05 eV lower, in the bulk or at the interface, in none of 20 random cases, and on the faces in 4 of 20. None of those tests had a compound wire or SiO2. An added guest in a conducting compound has many forms. Too few measurements could be compared to pass or fail our segregation energies at interfaces. Against the only one, a loosely measured enthalpy at Al's interface with Al₂O₃, r²SCAN bound the guest too weakly, by 57% of the measured size."], "members": [{"member": "H as an interstitial", "note": "In its lowest form at the interface the guest has slipped into or just under the first layer of the Ta, and deeper places there may be lower still.", "r²SCAN": -1.1, "PBEsol": -1.0, "RPBE": -0.99}, {"member": "B as an interstitial", "r²SCAN": -4.14, "PBEsol": -4.07, "RPBE": -3.71}, {"member": "C as an interstitial", "r²SCAN": -3.68, "PBEsol": -3.55, "RPBE": -3.5}, {"member": "N as an interstitial", "r²SCAN": -4.07, "PBEsol": -3.99, "RPBE": -3.88}, {"member": "O as an interstitial", "r²SCAN": -3.81, "PBEsol": -3.69, "RPBE": -3.4}, {"member": "F as an interstitial", "r²SCAN": -2.55, "PBEsol": -2.43, "RPBE": -2.12}], "agreement": {"margin": 0.05, "all methods": {"on_each_member's_sign": {"agree": 6, "disagree": 0}, "on_each_pair's_order": {"agree": 13, "disagree": 2}}, "PBEsol against r²SCAN": {"on_each_member's_sign": {"agree": 6, "disagree": 0}, "on_each_pair's_order": {"agree": 15, "disagree": 0}, "mean_difference": 0.103, "mean_absolute_difference_as_percent_of_the_mean_size": 3.2, "mean_absolute_difference_in_changes_between_members_as_percent_of_their_mean_size": 2.2}, "RPBE against r²SCAN": {"on_each_member's_sign": {"agree": 6, "disagree": 0}, "on_each_pair's_order": {"agree": 13, "disagree": 2}, "mean_difference": 0.292, "mean_absolute_difference_as_percent_of_the_mean_size": 9.0, "mean_absolute_difference_in_changes_between_members_as_percent_of_their_mean_size": 12.9}}}, {"quantity": "change in the ideal work of separation, in eV for each guest, when the interface is parted into two free faces, with the guest on the face of the wire", "methods_and_checks": ["r²SCAN relaxations, from a learned potential's search, with the other methods as single points on those structures, scaled to their own lattices. They're at 0 K, with one guest in a small periodic cell. A guest is kept to its named sort of site, in the bulk too, though it may prefer another. In our tests on 6 cases at interfaces, twice the area moved the lowest segregation energy by 0.04 eV on average (8% of the mean size, and at most 0.11 eV), and the change in the work of separation by 0.07 eV on average (8% of the mean size, and at most 0.18 eV). Harder searches on other potentials found a form over 0.05 eV lower, in the bulk or at the interface, in none of 20 random cases, and on the faces in 4 of 20. None of those tests had a compound wire or SiO2. An added guest in a conducting compound has many forms. This sort missed its lab check, of the sign of a guest's effect on adhesion. With the guest in the lowest form that counted on either face, r²SCAN (in some cases r²SCAN+rVV10) had the right sign in 12 of 13 cases where it lowers a measured adhesion, and in 6 of 11 where it raises one (3 of 11 before we found values on oxides' faces unsound, and stopped counting them). With the guest kept on the wire's face those were 9 of 13 and 9 of 11. Most of the measurements are loose, and a bare face can be far more reactive than a real one."], "members": [{"member": "H as an interstitial", "note": "In its lowest form at the interface the guest has slipped into or just under the first layer of the Ta, and deeper places there may be lower still. The clean NiAl parts more easily within itself, so this isn't where the joint would break, and its own atoms may also gain by staying on the other face.", "r²SCAN": -0.09, "PBEsol": -0.1, "RPBE": -0.07}, {"member": "B as an interstitial", "note": "The clean NiAl parts more easily within itself, so this isn't where the joint would break, and its own atoms may also gain by staying on the other face.", "r²SCAN": 1.83, "PBEsol": 1.92, "RPBE": 1.73}, {"member": "C as an interstitial", "note": "The clean NiAl parts more easily within itself, so this isn't where the joint would break, and its own atoms may also gain by staying on the other face.", "r²SCAN": 1.54, "PBEsol": 1.59, "RPBE": 1.66}, {"member": "N as an interstitial", "note": "The clean NiAl parts more easily within itself, so this isn't where the joint would break, and its own atoms may also gain by staying on the other face.", "r²SCAN": 2.27, "PBEsol": 2.28, "RPBE": 2.24}, {"member": "O as an interstitial", "note": "The clean NiAl parts more easily within itself, so this isn't where the joint would break, and its own atoms may also gain by staying on the other face.", "r²SCAN": 1.16, "PBEsol": 1.18, "RPBE": 0.9}], "agreement": {"margin": 0.05, "all methods": {"on_each_member's_sign": {"agree": 5, "disagree": 0}, "on_each_pair's_order": {"agree": 10, "disagree": 0}}, "PBEsol against r²SCAN": {"on_each_member's_sign": {"agree": 5, "disagree": 0}, "on_each_pair's_order": {"agree": 10, "disagree": 0}, "mean_difference": 0.032, "mean_absolute_difference_as_percent_of_the_mean_size": 2.6, "mean_absolute_difference_in_changes_between_members_as_percent_of_their_mean_size": 4.5}, "RPBE against r²SCAN": {"on_each_member's_sign": {"agree": 5, "disagree": 0}, "on_each_pair's_order": {"agree": 10, "disagree": 0}, "mean_difference": -0.05, "mean_absolute_difference_as_percent_of_the_mean_size": 7.7, "mean_absolute_difference_in_changes_between_members_as_percent_of_their_mean_size": 16.3}}}, {"quantity": "change in the ideal work of separation, in eV for each guest, when the interface is parted into two free faces, with the guest on the face of the other material", "methods_and_checks": ["r²SCAN relaxations, from a learned potential's search, with the other methods as single points on those structures, scaled to their own lattices. They're at 0 K, with one guest in a small periodic cell. A guest is kept to its named sort of site, in the bulk too, though it may prefer another. In our tests on 6 cases at interfaces, twice the area moved the lowest segregation energy by 0.04 eV on average (8% of the mean size, and at most 0.11 eV), and the change in the work of separation by 0.07 eV on average (8% of the mean size, and at most 0.18 eV). Harder searches on other potentials found a form over 0.05 eV lower, in the bulk or at the interface, in none of 20 random cases, and on the faces in 4 of 20. None of those tests had a compound wire or SiO2. An added guest in a conducting compound has many forms. This sort missed its lab check, of the sign of a guest's effect on adhesion. With the guest in the lowest form that counted on either face, r²SCAN (in some cases r²SCAN+rVV10) had the right sign in 12 of 13 cases where it lowers a measured adhesion, and in 6 of 11 where it raises one (3 of 11 before we found values on oxides' faces unsound, and stopped counting them). With the guest kept on the wire's face those were 9 of 13 and 9 of 11. Most of the measurements are loose, and a bare face can be far more reactive than a real one."], "members": [{"member": "H as an interstitial", "note": "In its lowest form at the interface the guest has slipped into or just under the first layer of the Ta, and deeper places there may be lower still. The clean NiAl parts more easily within itself, so this isn't where the joint would break, and its own atoms may also gain by staying on the other face.", "r²SCAN": -0.77, "PBEsol": -0.67, "RPBE": -0.74}, {"member": "B as an interstitial", "note": "The clean NiAl parts more easily within itself, so this isn't where the joint would break, and its own atoms may also gain by staying on the other face.", "r²SCAN": 0.96, "PBEsol": 1.15, "RPBE": 0.78}, {"member": "C as an interstitial", "note": "The clean NiAl parts more easily within itself, so this isn't where the joint would break, and its own atoms may also gain by staying on the other face.", "r²SCAN": -0.73, "PBEsol": -0.52, "RPBE": -0.6}, {"member": "N as an interstitial", "note": "The clean NiAl parts more easily within itself, so this isn't where the joint would break, and its own atoms may also gain by staying on the other face.", "r²SCAN": -0.64, "PBEsol": -0.44, "RPBE": -0.55}, {"member": "O as an interstitial", "note": "The clean NiAl parts more easily within itself, so this isn't where the joint would break, and its own atoms may also gain by staying on the other face.", "r²SCAN": -0.92, "PBEsol": -0.77, "RPBE": -1.01}], "agreement": {"margin": 0.05, "all methods": {"on_each_member's_sign": {"agree": 5, "disagree": 0}, "on_each_pair's_order": {"agree": 8, "disagree": 0, "too_close_to_tell": 2}}, "PBEsol against r²SCAN": {"on_each_member's_sign": {"agree": 5, "disagree": 0}, "on_each_pair's_order": {"agree": 9, "disagree": 0, "too_close_to_tell": 1}, "mean_difference": 0.17, "mean_absolute_difference_as_percent_of_the_mean_size": 21.1, "mean_absolute_difference_in_changes_between_members_as_percent_of_their_mean_size": 6.9}, "RPBE against r²SCAN": {"on_each_member's_sign": {"agree": 5, "disagree": 0}, "on_each_pair's_order": {"agree": 8, "disagree": 0, "too_close_to_tell": 2}, "mean_difference": -0.004, "mean_absolute_difference_as_percent_of_the_mean_size": 12.9, "mean_absolute_difference_in_changes_between_members_as_percent_of_their_mean_size": 20.6}}}]}